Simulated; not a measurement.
{"formula": "Y2CoGeO6", "space_group": "P2_1/c", "property": "altermagnetism and spin splitting", "method": {"name": "r²SCAN+U (U = 2.3 eV on Co)", "program": "dft", "known_error": "Its classing of a given order agreed with a second analysis for all 137 antiferromagnets in our tests, so it is as sure as the calculated order and structure."}, "notes": ["The remaining notes are on the crystal's structure and ground state.", "In our tests on oxides, the gap in r²SCAN with a U missed measured ones by 0.5 eV on average, and was about as often too wide as too narrow.", "r²SCAN+U can choose the wrong magnetic order, or give one to a crystal that really has none."], "values": {"is_altermagnet": false, "largest_spin_moment_within_a_sphere_μB": 2.6, "best_other_order_less_best_altermagnet_meV_per_magnetic_atom": -1.0}, "structure": {"cell": {"a": 5.263, "b": 5.591, "c": 9.149, "beta": 124.62}, "sites": [["Y", "4e", 0.2293, 0.0707, 0.7493], ["Co", "2a", 0, 0, 0], ["Ge", "2d", 0.5, 0, 0.5], ["O", "4e", 0.1544, 0.1821, 0.4481], ["O", "4e", 0.2627, 0.7108, 0.4397], ["O", "4e", 0.3731, 0.0396, 0.2621]], "relaxed_in": "r²SCAN+U (U = 2.3 eV on Co)", "starting_structure": "a calculated one from the Alexandria database"}, "ground_state": {"method": "r²SCAN+U", "program": "dft", "energy_above_hull_meV_per_atom": 0, "magnetic_order": "antiferromagnetic"}, "notes_on_the_results": {"notes": ["In the calculated order, spins are opposed in all of the Co–Co pairs at 5.26 Å and in half at 5.36 Å. The real crystal's pattern can be another.", "It isn't an altermagnet, since a translation takes one spin's atoms to the other's, which makes the two spins' bands the same at every k-point. Of the orders that were searched, the best altermagnet lies 1 meV per Co higher. That compares the best order of each sort on the structure and k-points of the search's rougher runs, and so leaves out what each gains by relaxing."]}}